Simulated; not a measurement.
{"step": "(CH3)2NNH2* → CH3N(CH2)NH2* + H*", "covered_by": "F*, 12 in the cell, or 10.7 a nm²", "face": "Mo(110)", "about": "Part of a network of reactions for the thermal atomic layer deposition of Mo on itself. The slab was cut from the crystal at rev-vdW-DF2's lattice (a = 3.149 Å), and is 6.7 Å thick, with its lowest 50% of atoms held. In rev-vdW-DF2's tests of this slab with Cl, CO and an adatom, a finer k-mesh than the energies' moved an energy of adsorption by up to 0.03 eV (1.5%), a wider cell (where the site was the same) by 0.02 eV (0.8%), and more held layers by 0.02 eV (0.9%), where the percentages are of those energies' mean size. ", "method": "Plane-wave PAW DFT in our DFT code. rev-vdW-DF2 made the structures and vibrations, from starts that learned potentials proposed, and r²SCAN+rVV10, optB88-vdW and RPBE are single points on those structures. optB88-vdW is close kin to rev-vdW-DF2, so their agreement shows little. RPBE has no dispersion, so it binds large fragments too weakly, to the slab and to each other. A star marks what is adsorbed. Energies are electronic, with no zero-point energy unless they say so. PET-MAD ran with D3 dispersion. The slab is Mo64, with its lowest 32 atoms held, in a cell of 1.12 nm² by 25 Å, with a dipole correction. Its k-mesh is 2×2 shifted for structures and 3×3 for energies, which are extrapolated from a Gaussian smearing of 0.2 eV. Each energy had a search for lower electronic states. rev-vdW-DF2's also tested for a magnet, and the other methods have spin only where it found one. In a bond or a structure the slab's atoms are marked (s) and the layer's (l), and z is from the slab's highest atom under the layer alone. Atoms count as bonded within 1.22 times the sum of their covalent radii plus 0.1 Å, and hollows of different stacking aren't told apart. Wavenumbers are with the slab held still, so by the reduced mass the stretch of a bond to one of its atoms is too low, by up to about half where that atom is much the lighter. The layer is held still too, so the stretch of a heavy atom's bond to one of its light atoms can be several times too low. The layer's copies are spectators, and whatever the equation names is added to them. Every structure has that same count, which stay whole on the slab but are arranged anew, and its energy is taken against the layer alone, as its own search arranged it, which needn't be the lowest way. What is added can squeeze the spectators into the rest of a small cell, which can cost more than on a wide face at this coverage. Only a metal atom that is added, bare or in a complex, may bond to spectators, and not if one of its ligands is their like. Any other bond to one counts as another species, and so as another step. Whether such a layer would form, or last at a process's temperature, isn't tested here. Each reactant and product is at its lowest found, in a cell of its own with the whole layer.", "the_layer_alone_in_rev-vdW-DF2": {"copies_by_their_bonds": {"F to 3 Mo": 8, "F to 2 Mo": 4}}, "search": "The learned potential PET-MAD began 18 scans and 40 guesses with the bonds half made, tried tops in 112 further arrangements of the spectators, and refined the lowest. DFT tried 2 of its lowest paths, and a lower one may exist. Moves between sites, of the spectators too, are taken to be faster than the step.", "known_errors": ["Against 15 barriers of small molecules on Ru, Rh, Ir and NiAl, derived from measurements (three are those of functionals that match molecular beams, one of them RPBE), the mean absolute error was 0.41 eV (46% of the mean size) in rev-vdW-DF2, 0.50 (55%) in r²SCAN+rVV10, 0.35 (39%) in optB88-vdW and 0.16 (18%) in RPBE. On average rev-vdW-DF2 put the 7 from the gas 0.56 eV (77%) too low, the 5 splittings on the surface 0.29 eV (31%) too low and the 3 recombinations 0.28 eV (22%) too high. In rev-vdW-DF2, 29 differences between them of over 0.2 eV (0.87 on average) were 58% off, and 86% had the right sign. So rev-vdW-DF2 missed our pass mark (0.2 eV and 25%, with differences under 50% off and 85% right in sign). RPBE met it. Trends between faces are barely tested. No measured case had a halogen, a precursor or a large ligand, or was on Mo or a silicide.", "That check is of clean faces. Among spectators only two values were checked, water's binding among O on Ru and CO's barrier to burning among O on Rh (with 0.44 of a layer, against the measured 0.5), and the mean absolute error was 0.18 eV (20% of the mean size) in rev-vdW-DF2, 0.33 (37%) in r²SCAN+rVV10, 0.18 (21%) in optB88-vdW and 0.27 (30%) in RPBE. These are too few for a pass.", "A lower arrangement may exist. A fragment that is no step's reactant has seldom had such a start.", "Of 161 random states and tops on covered faces, a search twice as long from another seed found one lower by over 0.1 eV for 29 (18%), by 1.12 eV at most, and only a higher one for 25. It found one for 1 of the 2 that had none.", "In 14 random cases with no spin in the narrower cells, VASP's r²SCAN+rVV10 gave the saddles' heights over their two ends within 0.008 eV of this program's on average (1.0% of their mean size), and 0.04 eV at worst."], "outcome": "The top is a saddle that was converged on DFT's forces, with a negative curvature along its mode. DFT relaxations from its two sides gave the structures before and after it. Those could stop at 0.05 eV/Å, so either may be a shelf and no true minimum.", "top_above_the_reactants_eV": {"covered": {"rev-vdW-DF2": 0.77, "r²SCAN+rVV10": 0.77, "optB88-vdW": 0.9, "RPBE": 0.93, "range": "0.16 eV, 19% of their mean size (0.13 eV without RPBE)"}, "clean": {"rev-vdW-DF2": 0.5, "r²SCAN+rVV10": 0.52, "optB88-vdW": 0.58, "RPBE": 0.63}}, "top_above_the_free_molecule_eV": {"covered": {"rev-vdW-DF2": -1.26, "r²SCAN+rVV10": -1.35, "optB88-vdW": -1.23, "signs": "differ, but only by RPBE's"}, "clean": {"rev-vdW-DF2": -1.28, "r²SCAN+rVV10": -1.46, "optB88-vdW": -1.22, "RPBE": 0.02}}, "rise_of_the_top_from_the_clean_face_eV": {"rev-vdW-DF2": 0.02, "optB88-vdW": -0.01, "signs": "too near zero to tell"}, "rates": {"about": "By transition-state theory, at kT/h over the highest in free energy of the top and the two sides, with no tunnelling, diffusion or count of equivalent paths. Where two fragments meet, a constant is per site, and is to be multiplied by both coverages. The adsorbate's atoms vibrate harmonically on a rigid slab, with imaginary modes and those under 50 cm⁻¹ raised to that, which understates the entropy of what is loosely bound. They leave out the layer's own vibrations and the entropy of its arrangements. The products apart have no energy here, so no rise to them is counted.", "°C": [200, 300, 400], "forward": {"rev-vdW-DF2_zero_point_change_to_the_top_eV": -0.18, "rev-vdW-DF2_prefactor_over_the_top_at_300_°C_per_s": "5.1e+12", "log10_rate_constant_per_s": {"rev-vdW-DF2": [6.3, 7.5, 8.3], "r²SCAN+rVV10": [6.4, 7.5, 8.4], "optB88-vdW": [4.9, 6.4, 7.3], "RPBE": [4.7, 6.1, 7.2], "range": [1.7, 1.4, 1.2], "range_without_RPBE": [1.5, 1.1, 1.1]}}, "from_the_gas": {"about": "Of an ideal gas that is trapped at every collision, and then either leaves or takes this step, on 15 sites a nm². It assumes a free way to where the path begins, which may be a ready hole in the layer, so the real chance may be orders of magnitude lower.", "collisions_per_site_and_s_at_10_Pa": [10000.0, 9500.0, 8700.0], "log10_chance_per_collision_if_the_way_in_is_free": {"rev-vdW-DF2": [0.0, 0.0, 0.0], "r²SCAN+rVV10": [0.0, 0.0, 0.0], "optB88-vdW": [0.0, 0.0, 0.0], "RPBE": [-6.8, -6.6, -6.4], "range": [6.8, 6.6, 6.4], "range_without_RPBE": [0.0, 0.0, 0.0]}}}, "in_rev-vdW-DF2": {"apart": {"(CH3)2NNH2*": "N to 1 Mo (×2)", "H*": "H to 3 Mo"}, "along_the_path": {"before": {"eV_against_the_top_on_the_structures_mesh": -0.4, "parting_C6–H8_Å": 1.12, "bonded": "N to 1 Mo (×2)"}, "top": {"eV_against_the_top_on_the_structures_mesh": 0.0, "parting_C6–H8_Å": 1.46, "bonded": "N to 1 Mo (×2); C to 1 Mo; H to 2 Mo"}, "after": {"eV_against_the_top_on_the_structures_mesh": -0.53, "parting_C6–H8_Å": 2.19, "bonded": "N to 1 Mo (×2); C to 1 Mo; H to 3 Mo"}}, "at_the_top": {"bonds_to_the_slab_Å": {"N5–Mo(s)": [2.43], "C6–Mo(s)": [2.38], "H8–Mo(s)": [1.82, 2.1], "N10–Mo(s)": [2.3]}, "own_bonds_Å": {"C1–N5": 1.48, "N5–C6": 1.47, "N5–N10": 1.47}, "bader_charge_e": -0.11, "bader_charges_e": {"C1": 0.27, "N5": -0.69, "C6": 0.07, "N10": -0.73}, "work_function_eV": {"the_layer_alone": 5.59, "with_it": 4.53}, "wavenumbers_cm-1": "947i 130 148 181 216 266 290 344 467 481 518 601 649 780 847 946 1003 1075 1100 1130 1160 1209 1291 1390 1419 1433 1449 1564 1697 2881 2926 3025 3030 3066 3236 3367", "to_the_nearest_spectators_Å": ["H7–F(l) 2.06", "H2–F(l) 2.34", "N5–F(l) 2.61"], "structure_Å": "C1 0.00 0.00 3.43; H2 -1.00 -0.46 3.40; H3 0.55 -0.34 4.33; H4 -0.10 1.09 3.44; N5 0.72 -0.43 2.21; C6 0.93 -1.88 2.18; H7 -0.02 -2.39 2.38; H8 1.99 -1.99 1.20; H9 1.65 -2.20 2.96; N10 2.05 0.20 2.12; H11 1.93 1.18 2.43; H12 2.70 -0.26 2.78; Mo(s) -0.12 0.21 0.02; Mo(s) 0.82 -2.32 -0.15; Mo(s) 3.54 -2.46 -0.15; Mo(s) 2.69 0.11 -0.09; F(l) -1.41 -3.71 1.63; F(l) -2.36 -1.18 1.65; F(l) 0.15 1.98 1.36"}}, "doubts": ["The barrier to getting through the layer from the gas has no estimate here, and may be what limits this step."], "run_times": ["a search for a fragment's layers with the learned potential PET-MAD (90 atoms): 5,253 s on 16 vCPUs (AMD EPYC).", "anneals by molecular dynamics, and relaxations with a learned potential, and not DFT (76 atoms): 202 s on one shared H100.", "relaxations with a learned potential, and not DFT (76 atoms): 2 s on one shared H100.", "rev-vdW-DF2 relaxation of a slab in our DFT code, 5 runs (76 atoms): 44 to 86 s each on 16 vCPUs (AMD EPYC).", "rev-vdW-DF2 single point on a slab in our DFT code, with a search for lower electronic states, 4 runs (76 to 88 atoms): 30 to 517 s each on 16 vCPUs (AMD EPYC, Intel Xeon).", "a search for a fragment's poses with the learned potential PET-MAD (76 atoms): 251 s on 16 vCPUs (AMD EPYC).", "a search for a step's saddles with the learned potential PET-MAD, 2 runs (76 to 88 atoms): 519 to 1,287 s each on 16 vCPUs (AMD EPYC, Intel Xeon).", "a search for a fragment's poses among spectators with the learned potential PET-MAD (88 atoms): 506 s on 16 vCPUs (Intel Xeon).", "rev-vdW-DF2 search for a saddle and its ends in our DFT code, with the learned potential PET-MAD choosing the steps (88 atoms): 2,429 s on 16 vCPUs (Intel Xeon).", "r²SCAN+rVV10 single point on a slab in our DFT code, with a search for lower electronic states, 2 runs (76 to 88 atoms): 131 to 161 s each on 16 vCPUs (AMD EPYC).", "optB88-vdW single point on a slab in our DFT code, with a search for lower electronic states, 2 runs (76 to 88 atoms): 52 to 123 s each on 16 vCPUs (AMD EPYC, Intel Xeon).", "RPBE single point on a slab in our DFT code, with a search for lower electronic states, 2 runs (76 to 88 atoms): 64 to 148 s each on 16 vCPUs (AMD EPYC, Intel Xeon).", "rev-vdW-DF2 force constants of an adsorbate by finite differences in our DFT code, 2 runs (88 atoms): 837 to 1,477 s each on 16 vCPUs (Intel Xeon)."]}